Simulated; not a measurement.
{"material": "amorphous SiO₂/largely crystalline HfO₂ with an oxide layer of 75% Sn and 25% Sr", "family": "dipole layers between amorphous silica and largely crystalline hafnia", "design": {"dopant": "Sr", "codopant": "Sn", "share": 75}, "added_cations_1e14_per_cm2": {"Sn": 5.44, "Sr": 1.81}, "method": "Learned potentials made this structure. NEP89 quenched the two films, and PET-MAD relaxed them, and then, with every mass set to 25 u, melted the middle of the stack at 5000 K, held it at 3200 K for 4.5 ps, cooled it to 1400 K in 9 ps and then to 100 K, and relaxed it. r²SCAN at 500 eV (PAW, Γ point, dipole correction) then relaxed it for up to 12 steps, towards 0.12 eV/Å. Atoms tagged 0 stayed where the potentials put them, and those tagged 2 moved as one body. The undoped stacks' and crystalline oxides' values were calculated beforehand in the DFT code, with the same PAW files. A threshold shift is the vacuum step of a blank, which is the same stack with a layer of HfO₂, less this stack's.", "check_against_measurements": "This method missed its check: for six elements, differences between mean shifts were 0.32 V off, where 0.25 was allowed and predicting no change gives 0.44. That supports a large change's direction, and not its size. The other quantities are unchecked. No measured shift was compared for Sn. Measured with Sr alone, in other stacks: the most negative of five caps of unknown dose (Kirsch et al., Applied Physics Letters, 2008), whose shifts were 0.25 to 0.6 V in size (Sivasubramani et al., VLSI Symposium 2007).", "limits": "There is no silicon channel, gate metal or fixed charge, and the layer was put at the interface by hand. The potentials have no explicit long-range electrostatics. PET-MAD's energies favour large dipoles more than r²SCAN's do, so it probably exaggerates differences between layers. The slab's free faces can set its gap. The melt's height is fixed by an assumed volume for each oxide, which the added thickness mostly repeats.", "note": "This is one small glass. Its step scatters from glass to glass by 0.6 to 1.2 V, depending on the layer, so only the mean of many is a prediction. A state's shares are as the DFT code divides it among the atoms, and another division would give other shares.", "zero_of_the_shifts": "The blank only adds HfO₂ to HfO₂, which should shift nothing, yet its vacuum step lies 0.26 ± 0.05 V from that of the stack with no layer, for an unknown cause. So the zero of these shifts is unsure by about that much, and those from the blank were mostly more negative than the measured ones.", "threshold_shift_of_all_cells_V": {"mean": -0.288, "standard_error": 0.073, "cells": 123, "mean_from_the_stack_with_no_layer": -0.022}, "r2SCAN": {"vacuum_step_hafnia_less_silica_eV": -1.751, "slab_gap_eV": 2.1, "highest_filled_state_shares": {"O": 0.95, "Si": 0.04, "Hf": 0.0, "Sn": 0.01, "Sr": 0.0}, "lowest_empty_state_shares": {"O": 0.57, "Si": 0.02, "Hf": 0.06, "Sn": 0.34, "Sr": 0.01}, "threshold_shift_V": 0.977, "largest_force_left_eV_per_angstrom": 1.539, "dopants": {"Sn": {"effective_coordination_number": 5.08, "oxygen_bond_angstrom": 2.028, "share_of_its_oxygens_on_Si": 0.52, "share_of_its_oxygens_on_Hf": 0.48}, "Sr": {"effective_coordination_number": 6.41, "oxygen_bond_angstrom": 2.593, "share_of_its_oxygens_on_Si": 0.69, "share_of_its_oxygens_on_Hf": 0.38}}, "Si_O_Si_bridges": 39, "oxygens_on_one_Si": 17, "O_O_bonds": 0}, "structure_from_the_learned_potentials": {"cell_angstrom": [10.5, 10.5, 29.0], "elements": "O O O O O O Si O O O O Si O Si O O O O O O Si Si O O O Si O O Si Si O O Si O O O Si Si O O O Si O Si O Si O O O O O Si Si Si O O Si Si O Si O Si O Si O O O Si O O O Si O O O Hf O O O Hf Hf Hf O O O Hf Hf O O O O O O O O O O O Hf O O Hf O Hf O Hf O O Hf Hf O O Hf O O Hf Hf Hf O O O O O Hf Hf Hf O O O O O O Hf O O O Hf Hf O O Hf Hf O O Sn O Sr O O O Sn O O O O O Sn O Sn O O O O Sr Sn Sn", "tags": "1000110101101101010001000110101111010011010010111001100011011011001000101211222212112122121222211111122121122121211221122221211112122112111222121111111111111111111111", "positions_angstrom": [[2.148, 2.746, 11.379], [0.661, 9.747, 8.096], [6.392, 0.08, 5.831], [7.056, 6.276, 7.721], [9.917, 0.646, 10.995], [6.739, 4.799, 9.923], [3.548, 4.322, 8.343], [7.527, 9.201, 12.791], [1.014, 5.761, 5.473], [4.328, 8.208, 13.574], [10.158, 8.918, 12.53], [2.032, 4.522, 5.772], [6.26, 2.424, 14.064], [6.982, 9.08, 11.186], [0.21, 8.219, 5.978], [8.561, 2.118, 9.4], [8.786, 9.761, 6.821], [2.648, 8.09, 8.922], [6.623, 9.384, 8.245], [3.448, 2.837, 8.99], [7.683, 5.137, 8.652], [4.711, 7.659, 12.083], [4.848, 4.446, 7.373], [6.923, 8.059, 5.896], [3.56, 4.6, 5.12], [0.046, 5.712, 9.33], [3.431, 5.514, 9.44], [0.083, 6.417, 7.884], [1.933, 9.549, 9.101], [8.781, 2.547, 7.845], [7.616, 7.731, 10.603], [0.186, 4.318, 12.426], [4.047, 9.627, 14.293], [3.816, 6.728, 16.472], [0.452, 0.403, 5.718], [0.463, 9.414, 16.592], [10.4, 6.648, 6.274], [6.131, 1.59, 6.398], [0.584, 4.153, 9.688], [1.446, 9.611, 10.658], [1.228, 3.154, 5.323], [0.941, 3.773, 11.208], [7.602, 1.926, 6.958], [0.953, 1.858, 6.284], [1.081, 6.525, 10.28], [5.069, 4.354, 5.767], [8.972, 5.687, 9.71], [5.366, 8.914, 11.288], [7.629, 4.447, 12.903], [2.431, 1.623, 6.893], [10.278, 2.245, 7.338], [9.752, 8.345, 16.365], [8.422, 1.198, 10.722], [3.51, 1.493, 8.086], [5.62, 2.829, 5.446], [5.017, 1.381, 7.552], [8.833, 8.371, 13.272], [7.648, 2.907, 13.342], [8.871, 6.285, 5.788], [2.66, 6.849, 9.966], [3.996, 0.489, 13.393], [7.275, 6.494, 6.129], [7.979, 2.019, 12.041], [0.4, 10.136, 11.77], [2.263, 4.556, 7.384], [8.531, 4.134, 7.713], [7.394, 10.489, 10.525], [10.399, 9.663, 6.65], [6.222, 5.468, 5.374], [3.064, 0.186, 8.895], [1.1, 0.433, 12.985], [7.186, 9.444, 6.71], [9.358, 1.045, 18.266], [4.069, 10.262, 23.868], [5.765, 9.489, 18.108], [9.285, 7.797, 19.718], [9.306, 2.615, 21.866], [7.566, 7.822, 23.822], [7.572, 10.264, 23.87], [5.817, 3.863, 23.45], [5.797, 2.996, 19.757], [7.568, 1.204, 22.345], [2.323, 1.495, 18.253], [7.65, 1.402, 20.178], [4.067, 2.569, 23.817], [2.206, 2.738, 16.384], [4.072, 6.449, 22.344], [9.319, 0.085, 22.056], [5.692, 4.246, 18.07], [4.066, 5.012, 23.876], [0.447, 9.189, 19.515], [2.312, 2.609, 21.865], [0.572, 5.009, 23.88], [9.314, 7.863, 21.865], [5.821, 0.086, 22.053], [8.866, 3.552, 17.777], [5.862, 1.459, 18.425], [8.949, 8.478, 14.937], [2.335, 2.909, 19.797], [7.52, 6.7, 20.166], [0.541, 3.949, 19.481], [5.821, 9.114, 23.442], [5.814, 2.612, 21.862], [4.14, 5.588, 18.33], [7.567, 5.014, 23.88], [9.273, 2.706, 19.73], [2.065, 6.724, 18.248], [0.562, 2.567, 23.821], [9.316, 3.864, 23.455], [5.85, 8.096, 19.728], [5.82, 5.333, 22.06], [4.011, 1.51, 20.194], [7.569, 6.452, 22.35], [4.038, 6.75, 20.054], [5.897, 6.765, 18.175], [2.322, 9.111, 23.443], [0.572, 6.446, 22.348], [7.458, 0.134, 18.52], [9.411, 6.156, 18.485], [2.328, 7.858, 21.858], [7.561, 2.571, 23.823], [4.076, 7.82, 23.816], [9.32, 5.337, 22.068], [2.255, 8.088, 19.81], [4.068, 1.2, 22.343], [0.609, 5.268, 17.934], [0.596, 6.832, 20.315], [2.591, 9.371, 18.023], [0.585, 1.498, 20.186], [0.577, 7.817, 23.814], [7.644, 9.202, 19.903], [2.32, 5.331, 22.058], [9.32, 9.116, 23.448], [2.722, 9.39, 15.164], [8.85, 2.803, 14.498], [0.57, 10.258, 23.873], [7.508, 5.349, 18.159], [4.152, 0.243, 18.583], [7.598, 3.952, 19.888], [2.317, 0.083, 22.054], [0.568, 1.199, 22.347], [2.318, 3.863, 23.45], [5.702, 6.437, 12.386], [5.821, 7.862, 21.858], [2.242, 7.997, 16.488], [8.753, 8.599, 17.63], [9.615, 5.214, 14.494], [2.591, 2.98, 14.476], [7.564, 0.969, 16.425], [0.607, 4.145, 16.293], [5.772, 1.272, 15.556], [0.297, 7.008, 16.245], [3.331, 7.231, 11.373], [7.735, 5.719, 16.269], [0.577, 1.507, 16.402], [2.644, 4.119, 17.853], [9.208, 2.213, 16.359], [5.408, 9.846, 15.195], [0.724, 0.191, 18.212], [4.061, 1.559, 16.479], [8.657, 6.803, 12.964], [4.019, 4.074, 19.97], [4.076, 9.288, 20.028], [6.115, 7.369, 15.613], [2.514, 1.722, 13.034], [7.421, 5.922, 11.506]]}, "structure_after_r2SCAN": {"cell_angstrom": [10.5, 10.5, 29.0], "elements": "O O O O O O Si O O O O Si O Si O O O O O O Si Si O O O Si O O Si Si O O Si O O O Si Si O O O Si O Si O Si O O O O O Si Si Si O O Si Si O Si O Si O Si O O O Si O O O Si O O O Hf O O O Hf Hf Hf O O O Hf Hf O O O O O O O O O O O Hf O O Hf O Hf O Hf O O Hf Hf O O Hf O O Hf Hf Hf O O O O O Hf Hf Hf O O O O O O Hf O O O Hf Hf O O Hf Hf O O Sn O Sr O O O Sn O O O O O Sn O Sn O O O O Sr Sn Sn", "tags": "1000110101101101010001000110101111010011010010111001100011011011001000101211222212112122121222211111122121122121211221122221211112122112111222121111111111111111111111", "positions_angstrom": [[1.832, 2.422, 10.971], [0.661, 9.747, 8.096], [6.392, 0.08, 5.831], [7.056, 6.276, 7.721], [9.736, 0.657, 11.001], [6.644, 4.824, 9.828], [3.548, 4.322, 8.343], [7.395, 9.337, 12.173], [1.014, 5.761, 5.473], [4.554, 8.666, 13.096], [10.111, 8.893, 12.34], [2.032, 4.522, 5.772], [6.146, 2.872, 13.986], [6.769, 9.18, 9.939], [0.21, 8.219, 5.978], [8.657, 2.272, 9.434], [8.786, 9.761, 6.821], [2.552, 8.083, 8.901], [6.623, 9.384, 8.245], [3.448, 2.837, 8.99], [7.683, 5.137, 8.652], [4.732, 7.918, 11.681], [4.848, 4.446, 7.373], [6.923, 8.059, 5.896], [3.56, 4.6, 5.12], [0.004, 5.713, 9.307], [3.407, 5.526, 9.432], [0.083, 6.417, 7.884], [1.916, 9.57, 9.105], [8.781, 2.547, 7.845], [7.565, 7.798, 10.017], [0.035, 4.124, 12.104], [4.198, 10.028, 13.853], [3.769, 7.01, 15.91], [0.452, 0.403, 5.718], [0.47, 9.452, 15.98], [10.4, 6.648, 6.274], [6.131, 1.59, 6.398], [0.513, 4.137, 9.412], [1.424, 9.751, 10.64], [1.228, 3.154, 5.323], [0.698, 3.522, 10.865], [7.602, 1.926, 6.958], [0.953, 1.858, 6.284], [1.04, 6.465, 10.294], [5.069, 4.354, 5.767], [8.94, 5.662, 9.73], [5.23, 8.891, 10.517], [7.555, 4.627, 12.56], [2.431, 1.623, 6.893], [10.278, 2.245, 7.338], [9.648, 8.448, 15.841], [8.284, 1.269, 10.665], [3.51, 1.493, 8.086], [5.62, 2.829, 5.446], [5.017, 1.381, 7.552], [8.596, 8.589, 12.835], [7.501, 3.131, 13.107], [8.871, 6.285, 5.788], [2.598, 6.848, 9.95], [4.003, 0.8, 12.867], [7.275, 6.494, 6.129], [7.697, 2.063, 11.925], [0.302, 10.195, 11.718], [2.263, 4.556, 7.384], [8.531, 4.134, 7.713], [7.227, 10.741, 10.088], [10.399, 9.663, 6.65], [6.222, 5.468, 5.374], [3.064, 0.186, 8.895], [0.912, 0.498, 12.987], [7.186, 9.444, 6.71], [9.433, 1.395, 17.861], [3.986, 10.707, 23.388], [5.724, 9.931, 17.731], [9.242, 8.156, 19.212], [9.223, 3.061, 21.387], [7.483, 8.267, 23.343], [7.488, 10.71, 23.391], [5.734, 4.308, 22.971], [5.716, 3.388, 19.237], [7.485, 1.65, 21.866], [2.139, 1.808, 17.862], [7.514, 1.828, 19.668], [3.984, 3.014, 23.338], [2.155, 2.963, 15.935], [3.989, 6.895, 21.865], [9.236, 0.531, 21.577], [5.61, 4.617, 17.56], [3.983, 5.458, 23.396], [0.423, 9.586, 18.991], [2.229, 3.054, 21.386], [0.489, 5.454, 23.401], [9.231, 8.308, 21.385], [5.738, 0.532, 21.574], [8.595, 3.798, 17.378], [5.82, 1.892, 17.75], [8.7, 8.687, 14.548], [2.174, 3.283, 19.323], [7.443, 7.114, 19.678], [0.449, 4.357, 18.927], [5.738, 9.56, 22.963], [5.732, 3.058, 21.383], [4.067, 5.948, 17.817], [7.484, 5.459, 23.4], [9.222, 3.122, 19.276], [1.972, 7.116, 17.696], [0.479, 3.012, 23.341], [9.233, 4.309, 22.975], [5.799, 8.478, 19.228], [5.737, 5.779, 21.581], [4.007, 1.914, 19.683], [7.486, 6.898, 21.871], [3.948, 7.134, 19.546], [5.807, 7.146, 17.678], [2.239, 9.556, 22.964], [0.49, 6.892, 21.868], [7.468, 0.534, 18.071], [9.366, 6.421, 18.094], [2.245, 8.304, 21.379], [7.478, 3.016, 23.344], [3.993, 8.265, 23.336], [9.237, 5.782, 21.589], [2.192, 8.456, 19.311], [3.985, 1.646, 21.863], [0.519, 5.631, 17.306], [0.551, 7.248, 19.843], [2.554, 9.735, 17.468], [0.486, 2.029, 19.835], [0.494, 8.263, 23.335], [7.634, 9.577, 19.406], [2.237, 5.776, 21.578], [9.236, 9.561, 22.969], [2.849, 9.712, 14.677], [8.788, 3.045, 14.138], [0.487, 10.703, 23.394], [7.428, 5.724, 17.707], [4.061, 0.619, 18.114], [7.474, 4.373, 19.47], [2.234, 0.528, 21.575], [0.485, 1.644, 21.868], [2.235, 4.308, 22.971], [5.664, 6.69, 12.129], [5.738, 8.307, 21.379], [2.278, 8.329, 15.945], [8.83, 8.85, 17.198], [9.615, 5.393, 13.949], [2.46, 3.225, 14.032], [7.681, 1.229, 16.026], [0.318, 4.172, 15.906], [5.792, 1.648, 15.454], [0.109, 7.069, 15.72], [3.26, 7.344, 11.32], [7.742, 6.029, 15.835], [0.572, 1.618, 15.827], [2.516, 4.508, 17.242], [9.277, 2.574, 15.961], [5.475, 10.286, 14.819], [0.678, 0.37, 17.498], [3.892, 1.795, 16.071], [8.462, 6.985, 12.658], [3.899, 4.455, 19.408], [3.958, 9.671, 19.543], [6.14, 7.457, 14.782], [2.333, 1.779, 12.765], [7.337, 6.149, 11.212]]}, "run_times": ["melt and quench of 2 cells with the learned potential PET-MAD, 64 runs (166 atoms): 2,169 to 5,450 s each on 4 vCPUs (AMD EPYC, Intel Xeon).", "r²SCAN relaxation, 127 runs (166 atoms): 110 to 1,096 s each on 16 vCPUs (AMD EPYC, Intel Xeon).", "HSE06 single point, 4 runs (166 atoms): 696 to 1,161 s each on 16 vCPUs (Intel Xeon)."]}